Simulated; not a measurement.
{"formula": "Mg2RhAu5", "space_group": "Pbam", "property": "relaxed structure and formation energy", "method": {"name": "r²SCAN", "program": "our DFT code", "known_error": "On alloys and other crystals with few anions or none in our tests, it missed measured formation enthalpies by 0.05 eV per atom and volumes by 1.5% on average. Its competing phases and elements may have used any of our builds. Put on one zero, their energies agreed within 0.13 meV per atom in nine of ten, but about one magnetic run in fifty ended in another state."}, "notes": ["A learned potential took the relaxation's first steps, and DFT finished it. No distortion of lower symmetry was looked for, except any that an order of spins or orbitals brings, so the crystal may be unstable against one.", "The values with spin–orbit coupling rest on a further run, with no atom moved. All the others leave it out. In our tests on six compounds, our DFT code and VASP differed by 0.01 eV per atom on average in the coupling's effect on the formation energy.", "The hull is built from a list of measured and predicted phases of these elements, in the same method. Most of those were relaxed by a learned potential and then loosely by DFT, which in a few left the potential's cell as it was.", "In our tests the cohesive energies of 22 transition metals missed by 0.4 eV per atom on average, and a compound carries its elements' errors in proportion.", "The states at the Fermi level are averaged over about 0.1 eV.", "A label such as Au1 counts that element's sites, in the structure's order.", "The formation energy is relative to hcp Mg, fcc Rh and fcc Au.", "Our list of phases has no other structure of this formula, so none was compared."], "structure": {"cell": {"a": 5.763, "b": 11.462, "c": 4.007}, "sites": [["Mg", "4g", 0.2365, 0.1186, 0], ["Rh", "2b", 0, 0, 0.5], ["Au", "2d", 0, 0.5, 0.5], ["Au", "4g", 0.2488, 0.8765, 0], ["Au", "4h", -0.0042, 0.2484, 0.5]], "relaxed_in": "r²SCAN", "before_relaxation": {"source": "a guess, made by putting other elements into another crystal's structure, and relaxing or resizing it with learned potentials", "space_group": "Pbam", "cell": {"a": 5.778, "b": 11.421, "c": 4.076}, "sites": [["Mg", "4g", 0.247, 0.1203, 0], ["Rh", "2b", 0, 0, 0.5], ["Au", "2d", 0, 0.5, 0.5], ["Au", "4g", 0.2379, 0.8779, 0], ["Au", "4h", 0.0095, 0.2482, 0.5]]}}, "values": {"formation_energy_eV_per_atom": -0.408, "energy_above_hull_meV_per_atom": 0, "cohesive_energy_eV_per_atom": 3.65, "band_gap_eV": 0.0, "states_at_fermi_level_per_eV_per_atom": 0.21, "unenhanced_sommerfeld_coefficient_mJ_per_K2_per_mol_of_atoms": 0.5, "density_g_per_cm3": 14.26, "volume_Å3_per_atom": 16.54, "magnetic_order": "none", "formation_energy_with_spin_orbit_eV_per_atom": -0.426, "band_gap_with_spin_orbit_eV": 0.0, "states_at_fermi_level_with_spin_orbit_per_eV_per_atom": 0.19, "dimensions_of_bonding": 3, "is_polar": false, "nearest_neighbours_Å": {"Mg–Au": 2.78, "Mg–Rh": 2.78, "Au–Au": 2.84}, "neighbours": {"Mg": "10 Au at 2.78 to 2.97 Å and 2 Rh at 2.78 Å [cuboctahedron]", "Rh": "4 Mg at 2.78 Å and 8 Au (4 at 2.84, 2 at 2.85 and 2 at 2.88 Å) [cuboctahedron]", "Au1": "6 Au (4 at 2.85 and 2 at 2.88 Å), 4 Mg at 2.86 Å and 2 Rh at 2.88 Å [cuboctahedron]", "Au2": "4 Mg at 2.78 to 2.97 Å, 6 Au (2 at 2.84, 2 at 2.85 and 2 at 2.89 Å) and 2 Rh at 2.84 Å [cuboctahedron]", "Au3": "7 Au (2 at 2.84, 3 at 2.88 and 2 at 2.89 Å), 1 Rh at 2.85 Å and 4 Mg (2 at 2.85 and 2 at 2.93 Å) [cuboctahedron]"}, "shortest_distances_of_other_pairs_Å": {"Mg–Mg": 3.85}, "lowest_mixture_of_other_formulas": [{"formula": "MgAu3", "space_group": "Cmcm", "share_of_atoms": 0.82, "formation_energy_eV_per_atom": -0.408, "structure_is_from": "the Materials Project"}, {"formula": "MgRh7", "space_group": "Fm-3m", "share_of_atoms": 0.12, "formation_energy_eV_per_atom": -0.15, "structure_is_from": "Alexandria"}, {"formula": "Mg3Rh2Au", "space_group": "Cmmm", "share_of_atoms": 0.06, "formation_energy_eV_per_atom": -0.576, "structure_is_from": "Alexandria"}], "energy_above_that_mixture_meV_per_atom": -21}, "notes_on_the_results": {"notes": ["The relaxed crystal is itself among the listed phases, one built by analogy with a form of Mg₂PdAu₅.", "No lower state came from starting with parallel or opposed spins.", "Its electrons could fill whole bands, but these overlap the next by at least 1.29 eV."]}, "run_times": {"relaxation_and_ground_state": ["The learned potential PET-MAD, first guess at the structure, which DFT may not use (16 atoms): 16 s on 4 vCPUs (AMD EPYC).", "Our DFT code, r²SCAN single point, 4 runs (16 atoms): from 16 s (150 k-points, light settings) to 34 s (32 k-points, spin-polarised) on 4 vCPUs, summing to 86 s.", "Our DFT code, r²SCAN single point, 9 runs: from 10 s (16 atoms, 150 k-points, spin-polarised, light settings) to 43 s (32 atoms, 81 k-points, spin-polarised, light settings) on 16 vCPUs (AMD EPYC), summing to 3.4 min.", "Our DFT code, r²SCAN relaxation, 2 runs (16 atoms): 19 s (140 k-points, 5 steps) and 19 s (324 k-points, 4 steps) on 16 vCPUs (AMD EPYC).", "Our DFT code, r²SCAN single point with band energies (16 atoms, 180 k-points, bands at 170 k-points): 26 s on 16 vCPUs (AMD EPYC).", "Our DFT code, r²SCAN single point with density of states (16 atoms, 72 k-points, 576-point k-mesh for the density of states): 14 s on 16 vCPUs (AMD EPYC).", "Our DFT code, r²SCAN+SOC single point with density of states (16 atoms, 72 k-points, 576-point k-mesh for the density of states): 53 s on 16 vCPUs (AMD EPYC).", "Together these used 97 vCPU-minutes."]}}